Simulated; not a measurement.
{"formula": "CrI2", "space_group": "C2/m", "property": "altermagnetism and spin splitting", "method": {"name": "r²SCAN+U+rVV10 (U = 1 eV on Cr)", "program": "dft", "known_error": "Its classing of a given order agreed with a second analysis for all 137 antiferromagnets in our tests, so it is as sure as the calculated order and structure."}, "notes": ["The values leave out spin–orbit coupling.", "The remaining notes are on the crystal's structure and ground state.", "In our tests on five chlorides and bromides, the gap in r²SCAN with a U was up to 1.5 eV too narrow.", "r²SCAN+U+rVV10 can choose the wrong magnetic order, or give one to a crystal that really has none."], "caution": "The crystal's structure or ground state is in some doubt; see the notes after the results.", "values": {"is_altermagnet": false, "largest_spin_moment_within_a_sphere_μB": 3.73}, "measured": ["Measured on CrI2 (Cmc21): ordered moment 2.95 μB (for Cr, 8 K, time-of-flight neutron powder diffraction)."], "structure": {"cell": {"a": 7.546, "b": 3.946, "c": 7.519, "beta": 115.26}, "sites": [["Cr", "2a", 0, 0, 0], ["I", "4i", 0.2662, 0, 0.7567]], "relaxed_in": "r²SCAN+U+rVV10 (U = 1 eV on Cr)", "starting_structure": "a calculated one from the Materials Project"}, "ground_state": {"method": "r²SCAN+U+rVV10", "program": "dft", "energy_above_hull_meV_per_atom": 0, "magnetic_order": "antiferromagnetic"}, "notes_on_the_results": {"notes": ["In the calculated order, spins are parallel out to 3.95 Å, and opposed in all of the Cr–Cr pairs at 4.26 Å. The real crystal's pattern can be another.", "It isn't an altermagnet, since a translation takes one spin's atoms to the other's, which makes the two spins' bands the same at every k-point. None of the orders that were searched is one.", "The remaining notes are on the crystal's structure and ground state.", "The lowest calculated mixture of competing phases rests on the fitted energy of Cr, with which that metal's compounds are usually off by 0.1 eV for each of its atoms, and seldom by over 0.3. Alloys and other metal-rich compounds of Cr are left out in r²SCAN+U+rVV10, and one of them might lower the mixture."]}}